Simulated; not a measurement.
{"formula": "K3IBrCl", "space_group": "P2_1/m", "property": "refractive index and optical absorption", "method": {"name": "r²SCAN+rVV10 by independent particles, moved to HSE06's gap, without excitons, local fields, phonons or spin–orbit coupling", "program": "dft", "known_error": "In our tests on 54 crystals with direct gaps over 1.2 eV, it missed the refractive index measured below the gap by 3% on average, while Abbe numbers were about a quarter too high, and absorption near the edge was often only half the measured."}, "notes": ["If p, d or f levels of I form a band edge, spin–orbit coupling mixes them, which can shrink the spread between polarisations.", "The onsets rest on HSE06's gap, which is too narrow in such halides, and leave out excitons, which lower a real edge and so take back part of that error. In our tests on five, that gap lay from 1.5 eV under the measured edge of absorption to 0.3 above it.", "The remaining notes are on the crystal's structure and ground state.", "The gap of a halide in r²SCAN+rVV10 is typically 25 to 35% too narrow, by our tests.", "With spin–orbit coupling a gap in r²SCAN+rVV10 is usually too narrow, so it needn't be nearer the real one than the gap without."], "caution": "Some of these results are doubtful; see the notes after them.", "structure": {"cell": {"a": 8.033, "b": 4.616, "c": 12.138, "beta": 102.35}, "sites": [["K", "2e", 0.043, 0.25, 0.1621], ["K", "2e", 0.2335, 0.25, 0.5077], ["K", "2e", 0.5618, 0.25, 0.1654], ["I", "2e", 0.6493, 0.25, 0.6908], ["Br", "2e", 0.2358, 0.25, 0.9516], ["Cl", "2e", 0.87, 0.25, 0.3597]], "relaxed_in": "r²SCAN+rVV10", "starting_structure": "a calculated one from the Alexandria database"}, "values": {"refractive_index_at_long_wavelengths": 1.63, "electronic_permittivity": 2.67, "refractive_index_at_589_nm": 1.66, "birefringence_at_long_wavelengths": 0.002, "birefringence_at_589_nm": 0.002, "abbe_number": 34, "onset_of_direct_absorption_at_1_per_μm_eV": 5.37, "onset_above_band_gap_eV": 0.23, "onset_of_direct_absorption_at_10_per_μm_eV": 6.19, "direct_absorption_at_589_nm_per_μm": 0, "efficiency_of_an_ideal_solar_cell_0.5_μm_thick_by_direct_absorption_percent": 0.0}, "ground_state": {"method": "r²SCAN+rVV10", "program": "dft", "energy_above_hull_meV_per_atom": 31, "magnetic_order": "none"}, "notes_on_the_results": {"notes": ["Every transition is moved up by 0.52 eV, which makes the least direct gap 5.14 eV, as in HSE06. That is also its band gap.", "The transition across r²SCAN+rVV10's least direct gap, at Γ, is allowed: its Kane energy 2|p|²/m is 1.39 eV, as a mean over polarisations.", "Some polarisation reaches 1 per μm at 5.17 eV, and at 5.48 eV all of them do, a spread of 0.31 eV. The first polarisation lies along b and the last at 3° from a, 90° apart.", "Up to 12 eV, the mean ε₂, smoothed by 0.1 eV, has a peak of 4.5 at 8.0 eV.", "Spin–orbit coupling, which is left out, narrows the least direct gap by 0.21 eV, and may move the onsets by as much."]}, "run_times": {"this_property": ["HSE06 single point with band energies (12 atoms, 12 k-points, bands at 7 k-points): 17 s on 16 vCPUs (Intel Xeon).", "r²SCAN+rVV10 single point with independent-particle optics (12 atoms, 36 k-points, 18-point k-mesh for the optics, 133 bands, k·p interpolation between the k-points): 64 s on 4 vCPUs (Intel Xeon).", "r²SCAN+rVV10 single point with independent-particle optics (12 atoms, 36 k-points, 1 k-point for the optics, 40 empty bands): 41 s on 4 vCPUs (Intel Xeon).", "Together these used 12 vCPU-minutes."]}}